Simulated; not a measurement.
{"formula": "Cs2Cd2O3", "space_group": "P2_1/c", "property": "Bader charges", "method": {"name": "r²SCAN, with Bader's analysis of the density", "program": "our DFT code", "known_error": "In our tests on over 100 crystals, our DFT code's and VASP's mean charges of an element differed by 0.01 e in the median, and by about 0.3 e at most, in perchlorates, where our DFT code's match a calculation with all the electrons."}, "notes": ["Sites are numbered by element in the order of the structure's list, and are given only where an element's atoms differ by 0.05 e or more.", "A Bader charge is not an oxidation state: in a salt it's usually smaller, and in an alloy it also counts how the atoms share the space.", "Our own script averages the atoms' charges, and gives any maximum of the density on a bond between two like atoms of a non-metal or metalloid to those atoms.", "The remaining notes are on the crystal's structure and ground state.", "The gap of an oxide of Zn, Cd, In or tetravalent Sn in r²SCAN is often half the real one."], "values": {"mean_charges_e": {"Cs": 0.79, "Cd": 1.14, "O": -1.28}, "charges_of_unlike_sites_e": {"O1": -1.32, "O2": -1.27}, "mean_basin_volumes_Å3": {"Cs": 31.4, "Cd": 17.3, "O": 15.8}}, "structure": {"cell": {"a": 6.545, "b": 6.802, "c": 7.206, "beta": 115.4}, "sites": [["Cs", "4e", 0.1827, 0.1331, 0.419], ["Cd", "4e", 0.3366, 0.6166, 0.5779], ["O", "2a", 0, 0, 0], ["O", "4e", 0.4064, 0.6357, 0.2991]], "relaxed_in": "r²SCAN", "starting_structure": "a calculated one, made by putting other elements into a structure from the Materials Project or the Crystallography Open Database and relaxing it with the learned potential PET-OMat"}, "ground_state": {"method": "r²SCAN", "program": "our DFT code", "energy_above_hull_meV_per_atom": 16, "magnetic_order": "none"}, "run_times": {"this_property": ["Our DFT code, r²SCAN single point with Bader charges (14 atoms, 150 k-points): 10 s on 16 vCPUs (Intel Xeon)."]}}